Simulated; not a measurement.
{"formula": "Rh2Ta9S6", "space_group": "P-62m", "property": "electric field gradients and quadrupole couplings", "method": {"name": "r²SCAN", "program": "dft", "known_error": "In our tests on 74 crystals, 83 quadrupole couplings of various elements lay typically 10% from the measured ones, and within 25% four times in five, though small ones can be far off."}, "notes": ["The gradients are for atoms at rest. Vzz is the tensor's principal value of largest size. A coupling is the size of eQVzz/h, for the isotope's tabulated quadrupole moment Q (Stone, IAEA, INDC(NDS)-0833, 2021). A site's number counts its element's sites in the structure's order.", "Spin–orbit coupling is left out, which can move the gradients at and beside Ta. In our tests it moved some heavy elements' by next to nothing, and Bi's in Bi₂Se₃ by over half."], "caution": "Some of these results are doubtful; see the notes after them.", "values": {"sites": {"Rh": {"Vzz_1e21_V_per_m2": 14.1, "asymmetry": 0.0}, "Ta1": {"Vzz_1e21_V_per_m2": -11.7, "asymmetry": 0.19, "isotope": "181Ta", "quadrupole_coupling_size_MHz": 899, "highest_NQR_line_MHz": 192}, "Ta2": {"Vzz_1e21_V_per_m2": -11.7, "asymmetry": 0.45, "isotope": "181Ta", "quadrupole_coupling_size_MHz": 896, "highest_NQR_line_MHz": 188}, "S1": {"Vzz_1e21_V_per_m2": 1.22, "asymmetry": 0.09, "Vzz_axis": "along c", "isotope": "33S", "quadrupole_coupling_size_MHz": 2.05, "highest_NQR_line_MHz": 1.03}, "S2": {"Vzz_1e21_V_per_m2": 2.17, "asymmetry": 0.97, "Vzz_axis": "along c", "isotope": "33S", "quadrupole_coupling_size_MHz": 3.65, "highest_NQR_line_MHz": 2.09}}}, "structure": {"cell": {"a": 10.438, "c": 3.344}, "sites": [["Rh", "2c", "1/3", "2/3", 0], ["Ta", "3f", 0.4597, 0, 0], ["Ta", "6k", 0.1958, 0.7428, 0.5], ["S", "3f", 0.7069, 0, 0], ["S", "3g", 0.2797, 0, 0.5]], "relaxed_in": "r²SCAN", "starting_structure": "a guess, made by putting other elements into another crystal's structure, and relaxing or resizing it with learned potentials"}, "ground_state": {"method": "r²SCAN", "program": "dft", "energy_above_hull_meV_per_atom": 42, "magnetic_order": "none"}, "notes_on_the_results": {"notes": ["By Löwdin's projections, S1's p orbital along the axis of Vzz holds 1.48 electrons, and the two across it 1.51 each on average; S2's p orbital along the axis of Vzz holds 1.46 electrons, and the two across it 1.51 each on average. These counts move charge from anions to cations, so they compare only between sites with like neighbours, and to about 0.03 electron. In our tests an imbalance of under 0.2 electron followed the gradient poorly.", "At Rh, Ta1 and Ta2, a coarser mesh of k-points may change the gradient by up to a quarter, or by 0.04 × 10²¹ V/m² where it is small.", "Where the asymmetry is near 1, Vzz's sign and axis say little."]}, "run_times": {"this_property": ["r²SCAN single point with electric field gradients (17 atoms, 684 k-points): 15 s on 16 vCPUs (AMD EPYC).", "r²SCAN single point with electric field gradients (17 atoms, 375 k-points): 77 s on 4 vCPUs (Intel Xeon).", "r²SCAN single point (17 atoms, 375 k-points): 84 s on 4 vCPUs (Intel Xeon).", "Together these used 15 vCPU-minutes."]}}